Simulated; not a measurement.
{"formula": "V2Co2GaSb", "space_group": "I-42d", "property": "refractive index and optical absorption", "method": {"name": "r²SCAN by independent particles, moved to HSE06's gap, without excitons, local fields, phonons or spin–orbit coupling", "program": "dft", "known_error": "In our tests on 54 crystals with direct gaps over 1.2 eV, it missed the refractive index measured below the gap by 3% on average, while Abbe numbers were about a quarter too high, and absorption near the edge was often only half the measured."}, "notes": ["If p, d or f levels of Sb form a band edge, spin–orbit coupling mixes them, which can brighten a weak or forbidden transition, though not one that parity forbids.", "The onsets share the error of HSE06's gap. In our tests on eight compounds of Cr, Fe, Co or Ni without moments, HSE06's gap was always wider than the measured one, by 0.5 to 2.3 eV, about as much as it lay above plain r²SCAN's.", "The remaining notes are on the crystal's structure and ground state.", "r²SCAN puts the magnetic metals Cr, Fe and Co too low in energy beside many of their compounds, so one that has been made can seem unstable, most of all where that element is among its competing phases.", "In an intermetallic compound, boride, carbide or silicide of a transition metal, the gap in r²SCAN can be too wide as well as too narrow."], "structure": {"cell": {"a": 5.632, "c": 11.236}, "sites": [["V", "8c", 0, 0, 0.2418], ["Co", "8d", 0.2421, 0.25, 0.125], ["Ga", "4a", 0, 0, 0], ["Sb", "4b", 0, 0, 0.5]], "relaxed_in": "r²SCAN", "starting_structure": "a calculated one from the Open Quantum Materials Database"}, "values": {"refractive_index_at_long_wavelengths": 4.7, "electronic_permittivity": 22.1, "refractive_index_at_589_nm": 8.63, "refractive_index_at_589_nm_by_polarisation": {"across c": 8.78, "along c": 8.32}, "birefringence_at_long_wavelengths": 0.006, "birefringence_at_589_nm": 0.465, "abbe_number": null, "onset_of_direct_absorption_at_1_per_μm_eV": 1.76, "onset_above_band_gap_eV": 0.39, "onset_of_direct_absorption_at_10_per_μm_eV": 2.0, "direct_absorption_at_589_nm_per_μm": 34, "efficiency_of_an_ideal_solar_cell_0.5_μm_thick_by_direct_absorption_percent": 21.0}, "ground_state": {"method": "r²SCAN", "program": "dft", "energy_above_hull_meV_per_atom": 82, "magnetic_order": "none"}, "notes_on_the_results": {"notes": ["Every transition is moved up by 0.62 eV, which makes the least direct gap 1.36 eV, as in HSE06. That is also its band gap.", "The transition across r²SCAN's least direct gap, at Γ, is weak: its Kane energy 2|p|²/m is 0.04 eV, as a mean over polarisations (0.05 across c and 0.00 along c). That is summed over the 2 transitions within about 0.03 eV of the lowest. The first transition at that point whose mean Kane energy is 1 eV or more lies 0.77 eV higher.", "Direct absorption that is under 1 per μm, but can still matter in a thick piece, begins at the least direct gap of 1.36 eV.", "The polarisations' onsets lie close together: their spread, from where one reaches 1 per μm to where all do, is 0.05 eV.", "Up to 8 eV, the mean ε₂, smoothed, has peaks of 65 at 2.4 eV, 21 at 3.7 eV and 7.3 at 7.0 eV.", "Light of 589 nm lies above the direct gap, so the index there is the real part of a complex one, which we haven't tested and which can change fast with the wavelength. The mean index doesn't rise from 656 nm to 486, where it is 6.82 and 5.64, so it has no Abbe number.", "Sunlight (AM1.5G) offers 34.2 mA/cm² above the band gap of 1.36 eV, of which a film 500 nm thick on a mirror, with no reflection at its front, absorbs 21.6. With only the radiative loss of a perfect absorber with that gap, a film's efficiency would be 21.0%."]}, "run_times": {"this_property": ["HSE06 single point with band energies (12 atoms, 75 k-points, bands at 6 k-points): 55 s on 16 vCPUs (AMD EPYC).", "r²SCAN single point with independent-particle optics, 2 runs (12 atoms, 200 k-points): 37 s (1 k-point for the optics, 57 empty bands) and 7.3 min (78 empty bands) on 4 vCPUs (AMD EPYC).", "Together these used 46 vCPU-minutes."]}}